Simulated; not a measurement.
{"formula": "SbPO4", "space_group": "P2_1/m", "property": "point defect", "of": {"defect": "S on O's site", "site": ["O", "2e", 0.3948, 0.25, 0.5523]}, "method": {"name": "HSE06 supercell at one k-point, with the atoms held where r²SCAN+rVV10 left them after a search in PBEsol, and corrected for its size", "program": "VASP 6.6.1, with our DFT code for the band gap and the permittivities, and pydefect 0.10.1 for the correction", "known_error": "This sort of defect wasn't checked systematically, but donors' levels deeper than 0.1 eV were 0.3 eV from measured ones on average, and anion vacancies' 0.5 eV; it binds localised holes less deeply than our study in r²SCAN, by up to 2 eV in the widest gaps."}, "notes": ["Charges from +2 to −2 were calculated, in a supercell of 48 atoms whose images lie 9.5 Å apart. There, at one mean-value k-point, away from Γ, VASP relaxed 18 defect structures with PBEsol, and then, with r²SCAN+rVV10, the best at each charge that the defect held. A relaxation stops, often at its first step in the second functional, once it is predicted to gain under 4 meV more in the first or 8 meV in the second, and that gain is counted. One that runs out of steps may have up to 50 meV left. The size correction (after Kumagai and Oba) uses a static permittivity of 6 to 33 by axis. Of two sites it is on the one that is lowest at a charge of 0, by 0.08 eV in PBEsol. Its other charges were started only there, and on another site its levels may differ.", "An electron that might trap itself beside it wasn't sought. Only the nearest neighbours are listed, so longer bonds may be left out.", "The remaining notes are on the crystal's structure and ground state.", "The gap in r²SCAN+rVV10 is typically 20 to 30% too narrow, by our tests."], "caution": "Some of these results are doubtful; see the notes after them.", "structure": {"cell": {"a": 4.728, "b": 6.761, "c": 5.069, "beta": 94.91}, "sites": [["Sb", "2e", 0.2044, 0.25, 0.1733], ["P", "2e", 0.7227, 0.25, 0.6083], ["O", "2e", 0.3948, 0.25, 0.5523], ["O", "2e", 0.8277, 0.25, 0.3251], ["O", "4f", 0.1758, 0.5698, 0.2301]], "relaxed_in": "r²SCAN+rVV10", "starting_structure": "a calculated one from the Materials Project"}, "values": {"host_band_gap_eV": 5.46, "stable_charges": null, "transition_levels": [{"charges": "+1/0", "above_valence_band_eV": 0.8, "below_conduction_band_eV": 4.67}, {"charges": "0/-2", "above_valence_band_eV": null, "below_conduction_band_eV": null}]}, "ground_state": {"method": "r²SCAN+rVV10", "program": "our DFT code", "energy_above_hull_meV_per_atom": 0, "magnetic_order": "none"}, "notes_on_the_results": {"notes": ["VASP then ran HSE06 on five of the defect's structures and on the perfect cell, with the atoms held. Those are the states that were stable in r²SCAN or might become so, and the hybrid hasn't tested any other charge. The valence-band top is the perfect cell's highest level, moved by r²SCAN's step from its k-point to the true top, and the gap of 5.5 eV is HSE06's by our DFT code. These values leave out spin–orbit coupling, which narrows the ground state's gap by 0.03 eV.", "The study in r²SCAN has these doubts. At a charge of −1, but for the move of the conduction-band bottom to HSE06's, electrons are bound hardly more deeply than in the perfect crystal, if at all, and may lie on the host. So that charge isn't counted. By this method a hole also traps itself in the perfect crystal, by 0.42 eV, so no more than the rest of its depth binds it to the defect. Whether a charge more negative than 0 is stable isn't known, since that turns on an energy that this method can't give. The hybrid ran only on its structures, so a level beside a charge of −1 isn't settled here either.", "As the Fermi level rises through the gap, the defect's charge seems to go from +1 to 0, then −2. (+1/0) lies 0.80 eV above the valence-band top and 4.67 eV below the conduction-band bottom. (0/−2) isn't settled, and came out 4.76 eV above the valence-band top and 0.70 eV below the conduction-band bottom. It takes more than one electron at once, but there the charge −1 lies 0.06 eV higher, so near that a negative U isn't shown.", "Counting from the valence-band top, the study from r²SCAN+rVV10's energies, in the same gap, has (+1/0) at 1.08 eV; (0/−1) at 4.63 eV; (−1/−2) at 4.64 eV. That study's energy at a charge of +1 isn't plain r²SCAN's, whose self-interaction tends to spread a carrier. The trapped hole's energy is taken from its orbital, as calculated in the same structure without that carrier. Not all of that study's levels are settled.", "At a charge of 0, it has 1 P at 2.02 Å and 1 Sb at 2.48 Å, where O had 1 P at 1.55 Å and 1 Sb at 2.05 Å, and lies 0.5 Å off the site. At a charge of +1, with one unpaired electron and 61% of the atoms' spin on one S and one Sb, it has 1 P at 2.06 Å and 1 Sb at 2.71 Å, where O had 1 P at 1.55 Å and 1 Sb at 2.05 Å, and lies 0.7 Å off the site. At a charge of −2, it has 1 P at 2.01 Å and 2 Sb at 2.60 to 2.63 Å, where O had 1 P at 1.55 Å and 1 Sb at 2.05 Å, and lies 0.5 Å off the site.", "With self-interaction taken out, the study in r²SCAN traps a hole 1.08 eV from the valence-band top, at a charge of +1. Methods can differ by half an eV or more on such a carrier, even on one structure.", "It didn't settle on every site, so a lower one may have been missed.", "HSE06 often makes so wide a gap too narrow, by a few tenths of an eV or, in the widest, by over 2 eV, so levels may lie further from one edge or both than is given, and one just inside the true gap may be missed."]}, "run_times": {"this_property": ["Our DFT code, r²SCAN single point, 2 runs (12 atoms): 7 s (60 k-points) and 16 s (240 k-points) on 4 vCPUs (AMD EPYC).", "Our DFT code, r²SCAN single point with band energies (12 atoms, 60 k-points, bands at 128 k-points): 8 s on 16 vCPUs (AMD EPYC).", "Our DFT code, r²SCAN single point with band energies, 2 runs (12 atoms): 8 s (108 k-points, bands at 4 k-points) and 10 s (60 k-points, bands at 29 k-points) on 4 vCPUs (AMD EPYC).", "Our DFT code, HSE06 single point with band energies (12 atoms, 45 k-points, bands at 6 k-points): 54 s on 16 vCPUs (AMD EPYC).", "Our DFT code, r²SCAN DFPT Γ-point phonons, permittivity and Born charges with their ground state (12 atoms, 60 k-points, further k-points of its own for the field's response): 22 s on 16 vCPUs (AMD EPYC).", "pydefect, finite-size charge corrections, 26 runs: 2 to 4 s each on 4 vCPUs, summing to 58 s.", "Its runs, timed or not, include those on the perfect crystal, and the semilocal search for the defect's structures."]}}